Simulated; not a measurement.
{"material": "amorphous Ca₀.₇Y₀.₃O₁.₁₅ on 4H-SiC", "family": "amorphous insulators on GaN and silicon carbide", "design": {"channel": "4H-SiC", "host": "Ca", "guest": "Y", "share": 0.3, "nitrogen": 0}, "what": "one periodic stack of amorphous Ca₀.₇Y₀.₃O₁.₁₅ and 4H-SiC(0001), with two interfaces", "formula": "Ca33Y14C120H24O66Si120", "method": "Quenched from the melt with the learned potential PET-MAD, and partly relaxed in r²SCAN with the channel's inner planes held. The barriers use this stack's line-up, HSE06 edges for the channel, and dielectric-dependent PBE0 edges for the vibrating glass. The channel is two mirrored halves, whose backs are capped with hydrogen and face each other across a gap.", "check_against_measurements": {"summary": "Barriers for holes were compared with 18 photoemission values from three groups, mostly of simple oxides on GaN. A change of insulator within one group's values was 0.63 eV off, against 1.03 eV for predicting no change, but among the metal oxides alone it was hardly better than predicting no change. Barriers for electrons failed the same check (1.6 eV off, no better than no change), and oxynitrides, the interface's own dipole and the other properties are unchecked.", "properties": {"barrier for holes": {"bar": "missed, with an error in a change of 0.63 eV, where 0.5 was allowed and predicting no change gives 1.03", "least_change_taken_as_resolved": "0.65 eV"}}, "failed": {"barrier for electrons": "an error in a change of 1.63 eV, against a bar of 0.50 and 1.60 for predicting no change"}}, "known_limit": "Against 12 measured cases on GaN and SiC, ten of this method's conduction edges were within about 0.8 eV, as often high as low. MgO's was about 3 eV too low, and that of an oxide of Al and Ti 1.5 eV too high. So a change in the barrier for electrons between insulators was no better than predicting none.", "caveats": ["By our own rule, a cell is partly crystallised if its cations' strongest Bragg peak is over half a perfect crystal's. Glassy ones have 0.15 to 0.4 of it, and some lie between.", "The hybrid's gaps of these glasses can miss those of real films by about 2 eV either way. Silica's is 9.9 eV against a measured 8.9 (Afanas'ev and Stesmans, 2000), and MgO's barriers on GaN are 2.3 eV for holes and 0.1 for electrons, against a measured 1.2 and 2.8 (Supardan and colleagues, 2019)."], "quench_ps": 13.8, "partly_crystallised": false, "strongest_bragg_peak_of_the_cations": 0.43, "barriers_ev": {"electrons": -0.753, "holes": 2.761}, "r2scan_gap_at_one_k_point_ev": 0.585, "largest_force_left_ev_angstrom": 0.128, "structure_from_learned_potential": {"lattice_angstrom": [[9.228, 5.328, 0.0], [-9.228, 5.328, 0.0], [0.0, 0.0, 50.61]], "sites_fractional": [["Si", 0.9978, 0.5064, 0.5428], ["Si", 0.1668, 0.8366, 0.5342], ["Si", 0.0083, 0.013, 0.543], ["Si", 0.1649, 0.3439, 0.5422], ["Si", 0.3449, 0.6749, 0.5427], ["Si", 0.3319, 0.174, 0.542], ["Si", 0.4993, 0.4969, 0.5421], ["Si", 0.6674, 0.836, 0.5428], ["Si", 0.4945, 0.0052, 0.542], ["Si", 0.6755, 0.34, 0.5424], ["Si", 0.8307, 0.6739, 0.5414], ["Si", 0.8261, 0.1605, 0.5426], ["C", 0.1707, 0.6693, 0.5299], ["C", 0.3305, 0.0058, 0.5282], ["C", 0.1685, 0.177, 0.5291], ["C", 0.3351, 0.5046, 0.5293], ["C", 0.5037, 0.8418, 0.5294], ["C", 0.5034, 0.3334, 0.5293], ["C", 0.6633, 0.6682, 0.5291], ["C", 0.8364, 0.0003, 0.5296], ["C", 0.6648, 0.1686, 0.5294], ["C", 0.8361, 0.509, 0.529], ["C", 0.0009, 0.8403, 0.5293], ["C", 0.9942, 0.3362, 0.5302], ["Si", 0.1674, 0.6659, 0.4915], ["Si", 0.3337, 0.0018, 0.4909], ["Si", 0.1668, 0.1691, 0.492], ["Si", 0.334, 0.5007, 0.4922], ["Si", 0.5014, 0.8348, 0.4922], ["Si", 0.5007, 0.3334, 0.4921], ["Si", 0.6654, 0.6665, 0.4921], ["Si", 0.8339, 0.0001, 0.4923], ["Si", 0.6665, 0.1669, 0.4922], ["Si", 0.8332, 0.5008, 0.4919], ["Si", 0.9994, 0.8348, 0.4912], ["Si", 0.9983, 0.3333, 0.4925], ["C", 0.1667, 0.5, 0.4794], ["C", 0.3333, 0.8333, 0.4794], ["C", 0.1667, 1.0, 0.4794], ["C", 0.3333, 0.3333, 0.4794], ["C", 0.5, 0.6667, 0.4794], ["C", 0.5, 0.1667, 0.4794], ["C", 0.6667, 0.5, 0.4794], ["C", 0.8333, 0.8333, 0.4794], ["C", 0.6667, 1.0, 0.4794], ["C", 0.8333, 0.3333, 0.4794], ["C", 0.0, 0.6667, 0.4794], ["C", 0.0, 0.1667, 0.4794], ["Si", 0.1667, 0.5, 0.442], ["Si", 0.3333, 0.8333, 0.442], ["Si", 0.1667, 1.0, 0.442], ["Si", 0.3333, 0.3333, 0.442], ["Si", 0.5, 0.6667, 0.442], ["Si", 0.5, 0.1667, 0.442], ["Si", 0.6667, 0.5, 0.442], ["Si", 0.8333, 0.8333, 0.442], ["Si", 0.6667, 1.0, 0.442], ["Si", 0.8333, 0.3333, 0.442], ["Si", 0.0, 0.6667, 0.442], ["Si", 0.0, 0.1667, 0.442], ["C", 0.1667, 0.6667, 0.4295], ["C", 0.3333, 0.0, 0.4295], ["C", 0.1667, 0.1667, 0.4295], ["C", 0.3333, 0.5, 0.4295], ["C", 0.5, 0.8333, 0.4295], ["C", 0.5, 0.3333, 0.4295], ["C", 0.6667, 0.6667, 0.4295], ["C", 0.8333, 0.0, 0.4295], ["C", 0.6667, 0.1667, 0.4295], ["C", 0.8333, 0.5, 0.4295], ["C", 0.0, 0.8333, 0.4295], ["C", 0.0, 0.3333, 0.4295], ["Si", 0.1667, 0.6667, 0.3922], ["Si", 0.3333, 0.0, 0.3922], ["Si", 0.1667, 0.1667, 0.3922], ["Si", 0.3333, 0.5, 0.3922], ["Si", 0.5, 0.8333, 0.3922], ["Si", 0.5, 0.3333, 0.3922], ["Si", 0.6667, 0.6667, 0.3922], ["Si", 0.8333, 0.0, 0.3922], ["Si", 0.6667, 0.1667, 0.3922], ["Si", 0.8333, 0.5, 0.3922], ["Si", 0.0, 0.8333, 0.3922], ["Si", 0.0, 0.3333, 0.3922], ["C", 1.0, 0.5, 0.3799], ["C", 0.1667, 0.8333, 0.3799], ["C", 0.0, 0.0, 0.3799], ["C", 0.1667, 0.3333, 0.3799], ["C", 0.3333, 0.6667, 0.3799], ["C", 0.3333, 0.1667, 0.3799], ["C", 0.5, 0.5, 0.3799], ["C", 0.6667, 0.8333, 0.3799], ["C", 0.5, 1.0, 0.3799], ["C", 0.6667, 0.3333, 0.3799], ["C", 0.8333, 0.6667, 0.3799], ["C", 0.8333, 0.1667, 0.3799], ["Si", 1.0, 0.5, 0.3425], ["Si", 0.1667, 0.8333, 0.3425], ["Si", 0.0, 0.0, 0.3425], ["Si", 0.1667, 0.3333, 0.3425], ["Si", 0.3333, 0.6667, 0.3425], ["Si", 0.3333, 0.1667, 0.3425], ["Si", 0.5, 0.5, 0.3425], ["Si", 0.6667, 0.8333, 0.3425], ["Si", 0.5, 1.0, 0.3425], ["Si", 0.6667, 0.3333, 0.3425], ["Si", 0.8333, 0.6667, 0.3425], ["Si", 0.8333, 0.1667, 0.3425], ["C", 0.1667, 0.6667, 0.33], ["C", 0.3333, 0.0, 0.33], ["C", 0.1667, 0.1667, 0.33], ["C", 0.3333, 0.5, 0.33], ["C", 0.5, 0.8333, 0.33], ["C", 0.5, 0.3333, 0.33], ["C", 0.6667, 0.6667, 0.33], ["C", 0.8333, 0.0, 0.33], ["C", 0.6667, 0.1667, 0.33], ["C", 0.8333, 0.5, 0.33], ["C", 0.0, 0.8333, 0.33], ["C", 0.0, 0.3333, 0.33], ["H", 0.1667, 0.6667, 0.3089], ["H", 0.3333, 0.0, 0.3089], ["H", 0.1667, 0.1667, 0.3089], ["H", 0.3333, 0.5, 0.3089], ["H", 0.5, 0.8333, 0.3089], ["H", 0.5, 0.3333, 0.3089], ["H", 0.6667, 0.6667, 0.3089], ["H", 0.8333, 0.0, 0.3089], ["H", 0.6667, 0.1667, 0.3089], ["H", 0.8333, 0.5, 0.3089], ["H", 0.0, 0.8333, 0.3089], ["H", 0.0, 0.3333, 0.3089], ["Si", 0.0032, 0.4996, 0.0093], ["Si", 0.156, 0.8256, 0.9991], ["Si", 0.9966, 0.9972, 0.9985], ["Si", 0.1711, 0.3374, 0.998], ["Si", 0.3358, 0.6686, 0.999], ["Si", 0.3303, 0.1621, 0.998], ["Si", 0.5002, 0.5017, 0.9981], ["Si", 0.6682, 0.8331, 0.9979], ["Si", 0.5008, 0.0005, 0.9983], ["Si", 0.6733, 0.3328, 0.998], ["Si", 0.8298, 0.6679, 0.0003], ["Si", 0.8369, 0.1679, 0.9983], ["C", 0.1694, 0.6678, 0.0133], ["C", 0.3293, 0.9949, 0.011], ["C", 0.1657, 0.1671, 0.011], ["C", 0.3344, 0.5014, 0.0118], ["C", 0.5014, 0.8344, 0.0115], ["C", 0.5022, 0.3323, 0.0104], ["C", 0.6642, 0.666, 0.0123], ["C", 0.8331, 0.0004, 0.0118], ["C", 0.6685, 0.1667, 0.0116], ["C", 0.8353, 0.5011, 0.0126], ["C", 0.9969, 0.8326, 0.0127], ["C", 0.003, 0.3323, 0.0126], ["Si", 0.1686, 0.6683, 0.0507], ["Si", 0.3326, 0.9994, 0.0488], ["Si", 0.1668, 0.1668, 0.0488], ["Si", 0.3342, 0.5002, 0.0491], ["Si", 0.501, 0.8337, 0.0489], ["Si", 0.5, 0.3327, 0.0485], ["Si", 0.6658, 0.6671, 0.0493], ["Si", 0.8327, 0.9995, 0.049], ["Si", 0.6662, 0.1658, 0.049], ["Si", 0.8323, 0.5, 0.0505], ["Si", 0.9996, 0.8342, 0.0496], ["Si", 0.0006, 0.3316, 0.0504], ["C", 0.1667, 0.5, 0.0621], ["C", 0.3333, 0.8333, 0.0621], ["C", 0.1667, 1.0, 0.0621], ["C", 0.3333, 0.3333, 0.0621], ["C", 0.5, 0.6667, 0.0621], ["C", 0.5, 0.1667, 0.0621], ["C", 0.6667, 0.5, 0.0621], ["C", 0.8333, 0.8333, 0.0621], ["C", 0.6667, 1.0, 0.0621], ["C", 0.8333, 0.3333, 0.0621], ["C", 0.0, 0.6667, 0.0621], ["C", 0.0, 0.1667, 0.0621], ["Si", 0.1667, 0.5, 0.0995], ["Si", 0.3333, 0.8333, 0.0995], ["Si", 0.1667, 1.0, 0.0995], ["Si", 0.3333, 0.3333, 0.0995], ["Si", 0.5, 0.6667, 0.0995], ["Si", 0.5, 0.1667, 0.0995], ["Si", 0.6667, 0.5, 0.0995], ["Si", 0.8333, 0.8333, 0.0995], ["Si", 0.6667, 1.0, 0.0995], ["Si", 0.8333, 0.3333, 0.0995], ["Si", 0.0, 0.6667, 0.0995], ["Si", 0.0, 0.1667, 0.0995], ["C", 0.1667, 0.6667, 0.112], ["C", 0.3333, 0.0, 0.112], ["C", 0.1667, 0.1667, 0.112], ["C", 0.3333, 0.5, 0.112], ["C", 0.5, 0.8333, 0.112], ["C", 0.5, 0.3333, 0.112], ["C", 0.6667, 0.6667, 0.112], ["C", 0.8333, 0.0, 0.112], ["C", 0.6667, 0.1667, 0.112], ["C", 0.8333, 0.5, 0.112], ["C", 0.0, 0.8333, 0.112], ["C", 0.0, 0.3333, 0.112], ["Si", 0.1667, 0.6667, 0.1493], ["Si", 0.3333, 0.0, 0.1493], ["Si", 0.1667, 0.1667, 0.1493], ["Si", 0.3333, 0.5, 0.1493], ["Si", 0.5, 0.8333, 0.1493], ["Si", 0.5, 0.3333, 0.1493], ["Si", 0.6667, 0.6667, 0.1493], ["Si", 0.8333, 0.0, 0.1493], ["Si", 0.6667, 0.1667, 0.1493], ["Si", 0.8333, 0.5, 0.1493], ["Si", 0.0, 0.8333, 0.1493], ["Si", 0.0, 0.3333, 0.1493], ["C", 1.0, 0.5, 0.1616], ["C", 0.1667, 0.8333, 0.1616], ["C", 0.0, 0.0, 0.1616], ["C", 0.1667, 0.3333, 0.1616], ["C", 0.3333, 0.6667, 0.1616], ["C", 0.3333, 0.1667, 0.1616], ["C", 0.5, 0.5, 0.1616], ["C", 0.6667, 0.8333, 0.1616], ["C", 0.5, 1.0, 0.1616], ["C", 0.6667, 0.3333, 0.1616], ["C", 0.8333, 0.6667, 0.1616], ["C", 0.8333, 0.1667, 0.1616], ["Si", 1.0, 0.5, 0.199], ["Si", 0.1667, 0.8333, 0.199], ["Si", 0.0, 0.0, 0.199], ["Si", 0.1667, 0.3333, 0.199], ["Si", 0.3333, 0.6667, 0.199], ["Si", 0.3333, 0.1667, 0.199], ["Si", 0.5, 0.5, 0.199], ["Si", 0.6667, 0.8333, 0.199], ["Si", 0.5, 1.0, 0.199], ["Si", 0.6667, 0.3333, 0.199], ["Si", 0.8333, 0.6667, 0.199], ["Si", 0.8333, 0.1667, 0.199], ["C", 0.1667, 0.6667, 0.2115], ["C", 0.3333, 0.0, 0.2115], ["C", 0.1667, 0.1667, 0.2115], ["C", 0.3333, 0.5, 0.2115], ["C", 0.5, 0.8333, 0.2115], ["C", 0.5, 0.3333, 0.2115], ["C", 0.6667, 0.6667, 0.2115], ["C", 0.8333, 0.0, 0.2115], ["C", 0.6667, 0.1667, 0.2115], ["C", 0.8333, 0.5, 0.2115], ["C", 0.0, 0.8333, 0.2115], ["C", 0.0, 0.3333, 0.2115], ["H", 0.1667, 0.6667, 0.2326], ["H", 0.3333, 0.0, 0.2326], ["H", 0.1667, 0.1667, 0.2326], ["H", 0.3333, 0.5, 0.2326], ["H", 0.5, 0.8333, 0.2326], ["H", 0.5, 0.3333, 0.2326], ["H", 0.6667, 0.6667, 0.2326], ["H", 0.8333, 0.0, 0.2326], ["H", 0.6667, 0.1667, 0.2326], ["H", 0.8333, 0.5, 0.2326], ["H", 0.0, 0.8333, 0.2326], ["H", 0.0, 0.3333, 0.2326], ["O", 0.3635, 0.6841, 0.5744], ["Ca", 0.1453, 0.5528, 0.8234], ["O", 0.8014, 0.1295, 0.574], ["Ca", 0.7661, 0.7442, 0.6692], ["O", 0.455, 0.8319, 0.843], ["Ca", 0.1914, 0.574, 0.6019], ["O", 0.0578, 0.0235, 0.8972], ["O", 0.9862, 0.5015, 0.6308], ["O", 0.3483, 0.3049, 0.9137], ["O", 0.6534, 0.9014, 0.7818], ["O", 0.6566, 0.1847, 0.6298], ["O", 0.6632, 0.5189, 0.6271], ["Ca", 0.3964, 0.9508, 0.7121], ["O", 0.535, 0.2917, 0.6771], ["O", 0.322, 0.1697, 0.574], ["O", 0.2576, 0.6631, 0.9072], ["Ca", 0.4655, 0.8389, 0.8871], ["Ca", 0.2418, 0.9573, 0.599], ["O", 0.1257, 0.7852, 0.9679], ["O", 0.2184, 0.3235, 0.6837], ["O", 0.3242, 0.674, 0.9672], ["Y", 0.4455, 0.7617, 0.6592], ["O", 0.6646, 0.831, 0.5751], ["O", 0.2429, 0.9715, 0.6822], ["O", 0.9053, 0.9922, 0.687], ["Y", 0.2824, 0.1256, 0.8877], ["O", 0.6874, 0.9213, 0.9027], ["O", 0.6806, 0.6154, 0.8059], ["Ca", 0.595, 0.7702, 0.7443], ["O", 0.3762, 0.1395, 0.8477], ["O", 0.5394, 0.9722, 0.6776], ["O", 0.3272, 0.1738, 0.6275], ["O", 0.7075, 0.3558, 0.5741], ["Y", 0.4422, 0.0866, 0.654], ["Y", 0.1364, 0.0943, 0.6948], ["Ca", 0.1063, 0.7494, 0.6576], ["O", 0.3235, 0.1555, 0.9658], ["O", 0.1712, 0.3476, 0.9659], ["O", 0.8366, 0.7003, 0.5729], ["Y", 0.116, 0.7382, 0.8905], ["O", 0.3196, 0.9473, 0.8986], ["Ca", 0.5303, 0.6337, 0.6028], ["Y", 0.6203, 0.4691, 0.7728], ["O", 0.6765, 0.8344, 0.9659], ["O", 0.0384, 0.9779, 0.7888], ["O", 0.0022, 0.5255, 0.575], ["Y", 0.8974, 0.0699, 0.7947], ["Ca", 0.9702, 0.2238, 0.7246], ["O", 0.497, 0.5235, 0.7432], ["Ca", 0.3175, 0.5433, 0.7123], ["Ca", 0.861, 0.9796, 0.8747], ["Ca", 0.5881, 0.9691, 0.6017], ["O", 0.9033, 0.3168, 0.6852], ["O", 0.9897, 0.9839, 0.9665], ["Ca", 0.2567, 0.7246, 0.7698], ["Y", 0.2575, 0.0973, 0.7688], ["O", 0.3026, 0.4777, 0.6276], ["O", 0.0366, 0.3233, 0.8007], ["Ca", 0.8665, 0.2946, 0.6031], ["O", 0.0364, 0.6158, 0.7921], ["O", 0.4958, 0.4754, 0.5737], ["O", 0.1579, 0.3605, 0.5742], ["O", 0.7024, 0.3511, 0.9663], ["Ca", 0.7631, 0.4028, 0.6592], ["O", 0.5038, 0.0034, 0.966], ["O", 0.3917, 0.307, 0.7881], ["O", 0.7702, 0.4545, 0.7427], ["O", 0.3446, 0.8618, 0.6295], ["O", 0.5231, 0.6331, 0.681], ["Ca", 0.1444, 0.1605, 0.942], ["O", 0.2202, 0.6242, 0.6774], ["Ca", 0.8601, 0.8986, 0.6029], ["Y", 0.5798, 0.7662, 0.8156], ["O", 0.3391, 0.9547, 0.7894], ["Ca", 0.8449, 0.8066, 0.9387], ["Ca", 0.9288, 0.5506, 0.951], ["O", 0.6586, 0.8459, 0.6337], ["Ca", 0.6907, 0.0178, 0.9435], ["O", 0.8205, 0.6539, 0.9687], ["Ca", 0.3312, 0.5223, 0.9389], ["Ca", 0.5262, 0.3069, 0.5997], ["Ca", 0.9539, 0.5229, 0.7121], ["Ca", 0.9485, 0.7585, 0.8104], ["O", 0.1161, 0.7512, 0.8455], ["O", 0.8564, 0.1844, 0.9669], ["O", 0.6766, 0.3115, 0.7941], ["Ca", 0.3114, 0.8483, 0.9435], ["O", 0.9933, 0.2056, 0.6291], ["Y", 0.3274, 0.9294, 0.8321], ["O", 0.3435, 0.6194, 0.7976], ["Y", 0.8714, 0.5933, 0.6051], ["Y", 0.0969, 0.4009, 0.6588], ["Y", 0.9039, 0.3941, 0.7746], ["Ca", 0.5112, 0.3327, 0.9455], ["Ca", 0.526, 0.3245, 0.8242], ["O", 0.4423, 0.1313, 0.7406], ["O", 0.8052, 0.9344, 0.831], ["Ca", 0.5486, 0.3476, 0.7188], ["O", 0.032, 0.0293, 0.5751], ["O", 0.0092, 0.81, 0.6205], ["Ca", 0.4333, 0.4145, 0.6579], ["O", 0.1512, 0.1605, 0.7363], ["O", 0.8268, 0.1694, 0.7594], ["O", 0.8879, 0.6248, 0.6797], ["O", 0.934, 0.6658, 0.9147], ["O", 0.4932, 0.5035, 0.9659], ["Ca", 0.7813, 0.0795, 0.6623], ["Y", 0.1825, 0.2385, 0.6053], ["Ca", 0.5843, 0.0889, 0.7718], ["O", 0.4596, 0.0052, 0.5732], ["O", 0.0962, 0.4621, 0.7414], ["O", 0.4, 0.7719, 0.7339], ["Ca", 0.255, 0.4104, 0.775]]}, "structure_after_r2scan": {"lattice_angstrom": [[9.228, 5.328, 0.0], [-9.228, 5.328, 0.0], [0.0, 0.0, 50.61]], "sites_fractional": [["Si", 0.9976, 0.5024, 0.5426], ["Si", 0.1657, 0.8328, 0.5333], ["Si", 0.0054, 0.0087, 0.5425], ["Si", 0.1651, 0.3402, 0.5425], ["Si", 0.3444, 0.6725, 0.5428], ["Si", 0.3303, 0.1687, 0.5417], ["Si", 0.4979, 0.4926, 0.5422], ["Si", 0.6667, 0.8322, 0.5427], ["Si", 0.4952, 0.0025, 0.5421], ["Si", 0.6759, 0.3369, 0.5425], ["Si", 0.8294, 0.6693, 0.5414], ["Si", 0.8248, 0.1568, 0.5425], ["C", 0.17, 0.6664, 0.53], ["C", 0.3303, 0.002, 0.5282], ["C", 0.1675, 0.1735, 0.5293], ["C", 0.3344, 0.5019, 0.5297], ["C", 0.5034, 0.8391, 0.5295], ["C", 0.5027, 0.3299, 0.5296], ["C", 0.6623, 0.6644, 0.5293], ["C", 0.8348, 0.9973, 0.5294], ["C", 0.6647, 0.1663, 0.5294], ["C", 0.8359, 0.5058, 0.5291], ["C", 0.9996, 0.8368, 0.5294], ["C", 0.9945, 0.3326, 0.5305], ["Si", 0.1674, 0.6656, 0.4912], ["Si", 0.3337, 0.0012, 0.4907], ["Si", 0.1666, 0.1687, 0.492], ["Si", 0.334, 0.5004, 0.4923], ["Si", 0.5016, 0.8344, 0.4922], ["Si", 0.5007, 0.3328, 0.4922], ["Si", 0.665, 0.6656, 0.4921], ["Si", 0.8336, 0.9997, 0.4922], ["Si", 0.6664, 0.1664, 0.4922], ["Si", 0.8329, 0.5001, 0.492], ["Si", 0.9991, 0.8342, 0.491], ["Si", 0.9981, 0.3325, 0.4926], ["C", 0.1667, 0.5, 0.4794], ["C", 0.3333, 0.8333, 0.4794], ["C", 0.1667, 1.0, 0.4794], ["C", 0.3333, 0.3333, 0.4794], ["C", 0.5, 0.6667, 0.4794], ["C", 0.5, 0.1667, 0.4794], ["C", 0.6667, 0.5, 0.4794], ["C", 0.8333, 0.8333, 0.4794], ["C", 0.6667, 1.0, 0.4794], ["C", 0.8333, 0.3333, 0.4794], ["C", 0.0, 0.6667, 0.4794], ["C", 0.0, 0.1667, 0.4794], ["Si", 0.1667, 0.5, 0.442], ["Si", 0.3333, 0.8333, 0.442], ["Si", 0.1667, 1.0, 0.442], ["Si", 0.3333, 0.3333, 0.442], ["Si", 0.5, 0.6667, 0.442], ["Si", 0.5, 0.1667, 0.442], ["Si", 0.6667, 0.5, 0.442], ["Si", 0.8333, 0.8333, 0.442], ["Si", 0.6667, 1.0, 0.442], ["Si", 0.8333, 0.3333, 0.442], ["Si", 0.0, 0.6667, 0.442], ["Si", 0.0, 0.1667, 0.442], ["C", 0.1667, 0.6667, 0.4295], ["C", 0.3333, 0.0, 0.4295], ["C", 0.1667, 0.1667, 0.4295], ["C", 0.3333, 0.5, 0.4295], ["C", 0.5, 0.8333, 0.4295], ["C", 0.5, 0.3333, 0.4295], ["C", 0.6667, 0.6667, 0.4295], ["C", 0.8333, 0.0, 0.4295], ["C", 0.6667, 0.1667, 0.4295], ["C", 0.8333, 0.5, 0.4295], ["C", 0.0, 0.8333, 0.4295], ["C", 0.0, 0.3333, 0.4295], ["Si", 0.1667, 0.6667, 0.3922], ["Si", 0.3333, 0.0, 0.3922], ["Si", 0.1667, 0.1667, 0.3922], ["Si", 0.3333, 0.5, 0.3922], ["Si", 0.5, 0.8333, 0.3922], ["Si", 0.5, 0.3333, 0.3922], ["Si", 0.6667, 0.6667, 0.3922], ["Si", 0.8333, 0.0, 0.3922], ["Si", 0.6667, 0.1667, 0.3922], ["Si", 0.8333, 0.5, 0.3922], ["Si", 0.0, 0.8333, 0.3922], ["Si", 0.0, 0.3333, 0.3922], ["C", 1.0, 0.5, 0.3799], ["C", 0.1667, 0.8333, 0.3799], ["C", 0.0, 0.0, 0.3799], ["C", 0.1667, 0.3333, 0.3799], ["C", 0.3333, 0.6667, 0.3799], ["C", 0.3333, 0.1667, 0.3799], ["C", 0.5, 0.5, 0.3799], ["C", 0.6667, 0.8333, 0.3799], ["C", 0.5, 1.0, 0.3799], ["C", 0.6667, 0.3333, 0.3799], ["C", 0.8333, 0.6667, 0.3799], ["C", 0.8333, 0.1667, 0.3799], ["Si", 1.0, 0.5, 0.3425], ["Si", 0.1667, 0.8333, 0.3425], ["Si", 0.0, 0.0, 0.3425], ["Si", 0.1667, 0.3333, 0.3425], ["Si", 0.3333, 0.6667, 0.3425], ["Si", 0.3333, 0.1667, 0.3425], ["Si", 0.5, 0.5, 0.3425], ["Si", 0.6667, 0.8333, 0.3425], ["Si", 0.5, 1.0, 0.3425], ["Si", 0.6667, 0.3333, 0.3425], ["Si", 0.8333, 0.6667, 0.3425], ["Si", 0.8333, 0.1667, 0.3425], ["C", 0.1667, 0.6667, 0.33], ["C", 0.3333, 0.0, 0.33], ["C", 0.1667, 0.1667, 0.33], ["C", 0.3333, 0.5, 0.33], ["C", 0.5, 0.8333, 0.33], ["C", 0.5, 0.3333, 0.33], ["C", 0.6667, 0.6667, 0.33], ["C", 0.8333, 0.0, 0.33], ["C", 0.6667, 0.1667, 0.33], ["C", 0.8333, 0.5, 0.33], ["C", 0.0, 0.8333, 0.33], ["C", 0.0, 0.3333, 0.33], ["H", 0.1667, 0.6667, 0.3089], ["H", 0.3333, 0.0, 0.3089], ["H", 0.1667, 0.1667, 0.3089], ["H", 0.3333, 0.5, 0.3089], ["H", 0.5, 0.8333, 0.3089], ["H", 0.5, 0.3333, 0.3089], ["H", 0.6667, 0.6667, 0.3089], ["H", 0.8333, 0.0, 0.3089], ["H", 0.6667, 0.1667, 0.3089], ["H", 0.8333, 0.5, 0.3089], ["H", 0.0, 0.8333, 0.3089], ["H", 0.0, 0.3333, 0.3089], ["Si", 0.0027, 0.4985, 0.0094], ["Si", 0.1555, 0.8247, 0.9995], ["Si", 0.9961, 0.9962, 0.9989], ["Si", 0.1697, 0.3349, 0.9984], ["Si", 0.3347, 0.6673, 0.9997], ["Si", 0.3297, 0.1606, 0.9986], ["Si", 0.4995, 0.4995, 0.9982], ["Si", 0.6676, 0.8317, 0.9984], ["Si", 0.5003, 0.9991, 0.9986], ["Si", 0.6714, 0.3309, 0.9987], ["Si", 0.8295, 0.6669, 0.0006], ["Si", 0.8353, 0.1667, 0.9987], ["C", 0.1685, 0.6666, 0.0135], ["C", 0.3292, 0.9938, 0.0111], ["C", 0.1652, 0.1656, 0.0113], ["C", 0.3338, 0.4999, 0.0118], ["C", 0.5011, 0.8333, 0.0117], ["C", 0.5011, 0.3309, 0.0106], ["C", 0.6635, 0.6644, 0.0123], ["C", 0.8327, 0.9994, 0.0119], ["C", 0.6674, 0.1651, 0.0118], ["C", 0.8345, 0.4997, 0.0127], ["C", 0.9964, 0.8317, 0.0128], ["C", 0.002, 0.3311, 0.0126], ["Si", 0.1682, 0.6678, 0.0508], ["Si", 0.3324, 0.999, 0.0488], ["Si", 0.1667, 0.1666, 0.0489], ["Si", 0.3342, 0.4999, 0.0491], ["Si", 0.501, 0.8334, 0.049], ["Si", 0.4998, 0.3324, 0.0486], ["Si", 0.6657, 0.6669, 0.0493], ["Si", 0.8325, 0.9994, 0.049], ["Si", 0.6659, 0.1654, 0.0491], ["Si", 0.8325, 0.4999, 0.0506], ["Si", 0.9994, 0.834, 0.0496], ["Si", 0.0005, 0.3316, 0.0505], ["C", 0.1667, 0.5, 0.0621], ["C", 0.3333, 0.8333, 0.0621], ["C", 0.1667, 1.0, 0.0621], ["C", 0.3333, 0.3333, 0.0621], ["C", 0.5, 0.6667, 0.0621], ["C", 0.5, 0.1667, 0.0621], ["C", 0.6667, 0.5, 0.0621], ["C", 0.8333, 0.8333, 0.0621], ["C", 0.6667, 1.0, 0.0621], ["C", 0.8333, 0.3333, 0.0621], ["C", 0.0, 0.6667, 0.0621], ["C", 0.0, 0.1667, 0.0621], ["Si", 0.1667, 0.5, 0.0995], ["Si", 0.3333, 0.8333, 0.0995], ["Si", 0.1667, 1.0, 0.0995], ["Si", 0.3333, 0.3333, 0.0995], ["Si", 0.5, 0.6667, 0.0995], ["Si", 0.5, 0.1667, 0.0995], ["Si", 0.6667, 0.5, 0.0995], ["Si", 0.8333, 0.8333, 0.0995], ["Si", 0.6667, 1.0, 0.0995], ["Si", 0.8333, 0.3333, 0.0995], ["Si", 0.0, 0.6667, 0.0995], ["Si", 0.0, 0.1667, 0.0995], ["C", 0.1667, 0.6667, 0.112], ["C", 0.3333, 0.0, 0.112], ["C", 0.1667, 0.1667, 0.112], ["C", 0.3333, 0.5, 0.112], ["C", 0.5, 0.8333, 0.112], ["C", 0.5, 0.3333, 0.112], ["C", 0.6667, 0.6667, 0.112], ["C", 0.8333, 0.0, 0.112], ["C", 0.6667, 0.1667, 0.112], ["C", 0.8333, 0.5, 0.112], ["C", 0.0, 0.8333, 0.112], ["C", 0.0, 0.3333, 0.112], ["Si", 0.1667, 0.6667, 0.1493], ["Si", 0.3333, 0.0, 0.1493], ["Si", 0.1667, 0.1667, 0.1493], ["Si", 0.3333, 0.5, 0.1493], ["Si", 0.5, 0.8333, 0.1493], ["Si", 0.5, 0.3333, 0.1493], ["Si", 0.6667, 0.6667, 0.1493], ["Si", 0.8333, 0.0, 0.1493], ["Si", 0.6667, 0.1667, 0.1493], ["Si", 0.8333, 0.5, 0.1493], ["Si", 0.0, 0.8333, 0.1493], ["Si", 0.0, 0.3333, 0.1493], ["C", 1.0, 0.5, 0.1616], ["C", 0.1667, 0.8333, 0.1616], ["C", 0.0, 0.0, 0.1616], ["C", 0.1667, 0.3333, 0.1616], ["C", 0.3333, 0.6667, 0.1616], ["C", 0.3333, 0.1667, 0.1616], ["C", 0.5, 0.5, 0.1616], ["C", 0.6667, 0.8333, 0.1616], ["C", 0.5, 1.0, 0.1616], ["C", 0.6667, 0.3333, 0.1616], ["C", 0.8333, 0.6667, 0.1616], ["C", 0.8333, 0.1667, 0.1616], ["Si", 1.0, 0.5, 0.199], ["Si", 0.1667, 0.8333, 0.199], ["Si", 0.0, 0.0, 0.199], ["Si", 0.1667, 0.3333, 0.199], ["Si", 0.3333, 0.6667, 0.199], ["Si", 0.3333, 0.1667, 0.199], ["Si", 0.5, 0.5, 0.199], ["Si", 0.6667, 0.8333, 0.199], ["Si", 0.5, 1.0, 0.199], ["Si", 0.6667, 0.3333, 0.199], ["Si", 0.8333, 0.6667, 0.199], ["Si", 0.8333, 0.1667, 0.199], ["C", 0.1667, 0.6667, 0.2115], ["C", 0.3333, 0.0, 0.2115], ["C", 0.1667, 0.1667, 0.2115], ["C", 0.3333, 0.5, 0.2115], ["C", 0.5, 0.8333, 0.2115], ["C", 0.5, 0.3333, 0.2115], ["C", 0.6667, 0.6667, 0.2115], ["C", 0.8333, 0.0, 0.2115], ["C", 0.6667, 0.1667, 0.2115], ["C", 0.8333, 0.5, 0.2115], ["C", 0.0, 0.8333, 0.2115], ["C", 0.0, 0.3333, 0.2115], ["H", 0.1667, 0.6667, 0.2326], ["H", 0.3333, 0.0, 0.2326], ["H", 0.1667, 0.1667, 0.2326], ["H", 0.3333, 0.5, 0.2326], ["H", 0.5, 0.8333, 0.2326], ["H", 0.5, 0.3333, 0.2326], ["H", 0.6667, 0.6667, 0.2326], ["H", 0.8333, 0.0, 0.2326], ["H", 0.6667, 0.1667, 0.2326], ["H", 0.8333, 0.5, 0.2326], ["H", 0.0, 0.8333, 0.2326], ["H", 0.0, 0.3333, 0.2326], ["O", 0.3613, 0.6821, 0.5747], ["Ca", 0.1165, 0.5073, 0.823], ["O", 0.7979, 0.1226, 0.5738], ["Ca", 0.7648, 0.728, 0.6699], ["O", 0.4611, 0.8141, 0.8431], ["Ca", 0.1902, 0.5544, 0.6013], ["O", 0.0467, 0.0058, 0.8972], ["O", 0.9864, 0.4871, 0.6312], ["O", 0.3495, 0.2744, 0.912], ["O", 0.6407, 0.861, 0.7814], ["O", 0.6615, 0.1646, 0.631], ["O", 0.6642, 0.5007, 0.6273], ["Ca", 0.3788, 0.907, 0.7108], ["O", 0.5338, 0.2735, 0.6765], ["O", 0.3166, 0.1563, 0.5738], ["O", 0.2602, 0.6387, 0.9074], ["Ca", 0.4635, 0.8186, 0.8875], ["Ca", 0.2495, 0.9393, 0.599], ["O", 0.1258, 0.7847, 0.9682], ["O", 0.2188, 0.3059, 0.6833], ["O", 0.3221, 0.6726, 0.9678], ["Y", 0.4394, 0.7333, 0.658], ["O", 0.6643, 0.8239, 0.575], ["O", 0.2392, 0.9496, 0.6813], ["O", 0.9037, 0.9764, 0.6873], ["Y", 0.2693, 0.0941, 0.8869], ["O", 0.6844, 0.904, 0.9034], ["O", 0.6601, 0.5707, 0.8065], ["Ca", 0.5891, 0.7398, 0.743], ["O", 0.3606, 0.099, 0.8467], ["O", 0.5331, 0.9467, 0.6775], ["O", 0.3266, 0.1575, 0.6272], ["O", 0.7085, 0.3518, 0.5745], ["Y", 0.4426, 0.067, 0.654], ["Y", 0.1355, 0.075, 0.6934], ["Ca", 0.1036, 0.7296, 0.657], ["O", 0.3232, 0.1534, 0.9664], ["O", 0.1702, 0.3423, 0.9662], ["O", 0.8338, 0.6903, 0.5732], ["Y", 0.1126, 0.7023, 0.8906], ["O", 0.3071, 0.9171, 0.8978], ["Ca", 0.5289, 0.6268, 0.6023], ["Y", 0.6044, 0.4313, 0.7725], ["O", 0.6759, 0.8321, 0.9663], ["O", 0.022, 0.9375, 0.7871], ["O", 0.0045, 0.5192, 0.5749], ["Y", 0.8808, 0.0288, 0.7937], ["Ca", 0.9587, 0.1899, 0.7234], ["O", 0.4858, 0.4919, 0.7437], ["Ca", 0.3134, 0.5173, 0.7123], ["Ca", 0.8495, 0.9469, 0.8741], ["Ca", 0.5894, 0.9569, 0.601], ["O", 0.9027, 0.2979, 0.6849], ["O", 0.99, 0.9838, 0.9668], ["Ca", 0.238, 0.6826, 0.7699], ["Y", 0.2425, 0.0579, 0.7677], ["O", 0.3199, 0.4991, 0.6309], ["O", 0.0147, 0.2802, 0.8007], ["Ca", 0.8683, 0.2807, 0.6036], ["O", 0.0116, 0.573, 0.7919], ["O", 0.4914, 0.4664, 0.5739], ["O", 0.1608, 0.3518, 0.575], ["O", 0.6992, 0.3477, 0.9669], ["Ca", 0.762, 0.3875, 0.6586], ["O", 0.5038, 0.0005, 0.9662], ["O", 0.3745, 0.2671, 0.7872], ["O", 0.7576, 0.4192, 0.7423], ["O", 0.3463, 0.847, 0.6295], ["O", 0.5238, 0.6168, 0.6824], ["Ca", 0.1472, 0.1563, 0.9422], ["O", 0.218, 0.6089, 0.6792], ["Ca", 0.8561, 0.8735, 0.6022], ["Y", 0.5664, 0.7285, 0.8155], ["O", 0.3218, 0.9138, 0.7889], ["Ca", 0.8455, 0.8061, 0.9398], ["Ca", 0.9221, 0.5395, 0.9527], ["O", 0.6591, 0.8283, 0.6338], ["Ca", 0.6911, 0.0138, 0.9439], ["O", 0.8209, 0.6522, 0.9689], ["Ca", 0.3311, 0.5222, 0.9408], ["Ca", 0.5218, 0.2966, 0.5987], ["Ca", 0.9477, 0.4962, 0.7117], ["Ca", 0.929, 0.7217, 0.8102], ["O", 0.1082, 0.7092, 0.8455], ["O", 0.853, 0.1829, 0.9672], ["O", 0.6571, 0.2672, 0.7929], ["Ca", 0.3101, 0.8446, 0.9443], ["O", 0.001, 0.199, 0.6287], ["Y", 0.3162, 0.8901, 0.8317], ["O", 0.3212, 0.5802, 0.7993], ["Y", 0.8711, 0.5764, 0.6039], ["Y", 0.099, 0.3875, 0.6588], ["Y", 0.8841, 0.353, 0.7734], ["Ca", 0.5098, 0.3246, 0.9455], ["Ca", 0.5081, 0.2825, 0.8232], ["O", 0.426, 0.0897, 0.7396], ["O", 0.7956, 0.8912, 0.8299], ["Ca", 0.5367, 0.308, 0.7186], ["O", 0.0234, 0.0202, 0.575], ["O", 0.0135, 0.7937, 0.6195], ["Ca", 0.4367, 0.4019, 0.6577], ["O", 0.1428, 0.1293, 0.7354], ["O", 0.8112, 0.1293, 0.7581], ["O", 0.8873, 0.6077, 0.6802], ["O", 0.9332, 0.6411, 0.9144], ["O", 0.4921, 0.4971, 0.966], ["Ca", 0.7753, 0.06, 0.6617], ["Y", 0.1713, 0.2053, 0.6027], ["Ca", 0.5646, 0.0437, 0.7703], ["O", 0.463, 0.0029, 0.5735], ["O", 0.0848, 0.4292, 0.7423], ["O", 0.391, 0.7405, 0.7354], ["Ca", 0.2385, 0.374, 0.7751]]}, "definitions": "The barrier for holes is the channel's valence edge less the insulator's, and that for electrons is the insulator's conduction edge less the channel's. By our own rule, the glass's valence edge passes over one filled level for every 20 anions, which in oxides usually puts it 0.2 to 0.7 eV under the highest, and with nitrogen can put it further. Its conduction edge passes over up to as many empty levels that are spread over fewer than ten atoms.", "run_times": ["r²SCAN and HSE06 on the channel's crystal (8 atoms): 8 s on 16 vCPUs (Intel Xeon).", "melt, quench and vibrations of the glass with PET-MAD, 6 runs (101 atoms): 681 to 1,760 s each on 4 vCPUs (AMD EPYC, Intel Xeon).", "r²SCAN relaxation of the glass in the DFT code, 6 runs (101 atoms): 188 to 1,106 s each on 16 vCPUs (Intel Xeon).", "levels of the glass in the DFT code, once with HSE06 and twice with dielectric-dependent PBE0, 6 runs (101 atoms): 273 to 957 s each on 16 vCPUs (Intel Xeon).", "melt and quench of the insulator on the channel with PET-MAD, 10 runs (281 atoms): 476 to 1,694 s each on 16 vCPUs (AMD EPYC, Intel Xeon).", "r²SCAN relaxation of the stack in the DFT code, 10 runs (377 atoms): 290 to 853 s each on 16 vCPUs (Intel Xeon)."]}